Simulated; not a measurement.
{"fragment": "CH2C(CH)CH2", "formula": "C4H5", "face": "Ru(0001)", "about": "Part of a network of reactions for the thermal atomic layer deposition of Ru on itself. The slab was cut from the crystal at rev-vdW-DF2's lattice (a = 2.711, c = 4.276 Å), and is 6.4 Å thick, with its lowest 50% of atoms held. In rev-vdW-DF2's tests of this slab with Cl, CO and an adatom, a finer k-mesh than the energies' moved an energy of adsorption by up to 0.01 eV (0.5%), a wider cell (where the site was the same) by 0.01 eV (0.6%), and more held layers by 0.07 eV (3.3%), where the percentages are of those energies' mean size.", "method": "Plane-wave PAW DFT. rev-vdW-DF2 made the structures and vibrations, from starts that learned potentials proposed, and r²SCAN+rVV10, optB88-vdW and RPBE are single points on those structures. optB88-vdW is close kin to rev-vdW-DF2, so their agreement shows little, and RPBE has no dispersion, so it binds large fragments too weakly. A star marks what is adsorbed. Each fragment is alone in its cell on a clean face, where a film that grows is crowded and rough. Energies are electronic, with no zero-point energy unless they say so. The slab is Ru64, with its lowest 32 atoms held, in a cell of 1.02 nm² by 22.5 Å, with a dipole correction. Its k-mesh is 2×2 shifted for structures and 3×3 shifted for energies, which are extrapolated from a Gaussian smearing of 0.2 eV. Each energy had a search for lower electronic states. rev-vdW-DF2's also tested for a magnet, and the other methods have spin only where it found one. Free molecules and solids were relaxed in rev-vdW-DF2 too, in cells and meshes of their own, and each method has one cutoff for them and the slab. Atoms count as bonded within 1.22 times the sum of their covalent radii plus 0.1 Å, and hollows of different stacking aren't told apart. Wavenumbers are with the slab held still, so by the reduced mass the stretch of a bond to one of its atoms is too low, by up to about half where that atom is much the lighter.", "search": "The learned potential PET-MAD relaxed 56 starts, which were made by docking it at random sites. It then tried 32 changes to the lowest. Another learned potential relaxed 96 more starts. DFT relaxed 5 of the proposed structures.", "known_errors": ["Against 9 binding energies of H, O and small molecules on Ru, Rh and Ir, derived from measurements, the mean absolute error was 0.33 eV (29% of the mean size) in rev-vdW-DF2, 0.49 (43%) in r²SCAN+rVV10, 0.33 (29%) in optB88-vdW and 0.29 (25%) in RPBE. In rev-vdW-DF2, all of them were too strong. RPBE's error is mostly that of NH₃ and two alkanes, which it binds too weakly or not at all. In rev-vdW-DF2, 7 differences between them of over 0.2 eV (0.61 on average) were 25% off, and 100% had the right sign. So rev-vdW-DF2 missed our pass mark (0.2 eV and 25%, with differences under 50% off and 85% right in sign). Trends between faces are barely tested. No measured case had a halogen, a precursor or a large ligand, or was on Mo or a compound.", "A random 75 early fragments were searched again, about three times as hard and from another seed. In rev-vdW-DF2 that found a state over 0.1 eV lower (3% of a mean formation energy) in 6 of them, by at most 0.8 eV. The larger ones among them had had about 50 to 65 starts on PET-MAD, where later ones have 112."], "first_starts_that_became_something_else_on_PET-MAD": {"cyclo[C(CH)CH2CH2]*": 1, "CH2CCH2CH*": 1}, "formation_energy_eV": {"reaction": "4 CH4(g) → CH2C(CH)CH2* + 5.5 H2(g)", "rev-vdW-DF2": 2.91, "r²SCAN+rVV10": 3.17, "optB88-vdW": 3.04, "RPBE": 4.57, "range": "1.66 eV, 49% of their mean size (0.26 eV without RPBE)", "signs": "agree"}, "in_rev-vdW-DF2": {"bonded": "C to 3 Ru; C to 1 Ru (×3)", "bonds_to_the_slab_Å": {"C1–Ru(s)": [2.02, 2.2, 2.28], "C3–Ru(s)": [2.19], "C4–Ru(s)": [2.19], "C7–Ru(s)": [2.25]}, "own_bonds_Å": {"C1–H2": 1.14, "C1–C3": 1.47, "C3–C4": 1.47, "C4–H5": 1.1, "C4–H6": 1.1, "C3–C7": 1.43, "C7–H8": 1.09, "C7–H9": 1.09}, "bader_charge_e": -0.62, "bader_charges_e": {"C1": -0.43, "H2": 0.03, "C3": -0.05, "C4": -0.15, "H5": 0.02, "H6": 0.03, "C7": -0.15, "H8": 0.04, "H9": 0.05}, "work_function_eV": {"clean": 5.3, "with_it": 4.74}, "d_band_centre_of_the_bonded_atoms_when_clean_eV": -1.46, "largest_move_of_a_slab_atom_Å": 0.15, "wavenumbers_cm-1": "101 146 222 324 370 384 437 551 590 638 672 719 836 875 929 959 1000 1071 1251 1285 1399 1423 2516 2970 3007 3039 3088", "poses_and_their_eV_above_it_on_the_structures_mesh": [["C to 3 Ru; C to 1 Ru (×3)", 0.0], ["C to 3 Ru; C to 1 Ru (×3)", 0.09], ["C to 2 Ru (×3); C to 1 Ru", 0.22], ["C to 2 Ru; C to 1 Ru (×3)", 0.25]], "structure_Å": "C1 0.00 0.00 1.47; H2 -0.86 -0.55 1.99; C3 1.32 -0.16 2.10; C4 2.24 0.98 2.18; H5 3.17 0.75 2.72; H6 1.77 1.90 2.54; C7 1.72 -1.52 2.30; H8 2.74 -1.71 2.66; H9 0.98 -2.25 2.61; Ru(s) 1.34 -1.09 0.12; Ru(s) -0.10 1.41 0.03; Ru(s) -1.43 -1.05 0.04; Ru(s) 2.65 1.31 0.06"}, "run_times": ["a search for a fragment's poses with the learned potential PET-MAD (73 atoms): 179 s on 16 vCPUs (AMD EPYC).", "relaxations with a learned potential, and not DFT (73 atoms): 10 s on one shared H100.", "rev-vdW-DF2 relaxation of a slab, 6 runs (64 to 73 atoms): 29 to 133 s each on 16 vCPUs (AMD EPYC).", "rev-vdW-DF2 single point on a slab, with a search for lower electronic states, 3 runs (64 to 73 atoms): 16 to 310 s each on 16 vCPUs (AMD EPYC).", "r²SCAN+rVV10 single point on a slab, with a search for lower electronic states, 2 runs (64 to 73 atoms): 130 to 156 s each on 16 vCPUs (AMD EPYC).", "optB88-vdW single point on a slab, with a search for lower electronic states, 2 runs (64 to 73 atoms): 32 to 63 s each on 16 vCPUs (AMD EPYC).", "RPBE single point on a slab, with a search for lower electronic states, 2 runs (64 to 73 atoms): 24 to 35 s each on 16 vCPUs (AMD EPYC).", "rev-vdW-DF2 force constants of an adsorbate by finite differences in the DFT code, 2 runs (73 atoms): 242 to 358 s each on 16 vCPUs (AMD EPYC)."]}